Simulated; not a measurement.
{"formula": "Ca3Pd2Ga3Ge", "space_group": "P-62m", "property": "Bader charges", "method": {"name": "r²SCAN, with Bader's analysis of the density", "program": "our DFT code", "known_error": "In our tests on over 100 crystals, our DFT code's and VASP's mean charges of an element differed by 0.01 e in the median, and by about 0.3 e at most, in perchlorates, where our DFT code's match a calculation with all the electrons."}, "notes": ["A Bader charge is not an oxidation state: in a salt it's usually smaller, and in an alloy it also counts how the atoms share the space.", "Our own script averages the atoms' charges, and gives any maximum of the density on a bond between two like atoms of a non-metal or metalloid to those atoms.", "Electrons between the atoms, as in an electride, count as an atom's unless the density has a maximum there."], "structure": {"cell": {"a": 7.333, "c": 3.946}, "sites": [["Ca", "3f", 0.4059, 0, 0], ["Pd", "2d", "1/3", "2/3", 0.5], ["Ga", "3g", 0.7382, 0, 0.5], ["Ge", "1a", 0, 0, 0]], "relaxed_in": "r²SCAN", "starting_structure": "a calculated one from the Open Quantum Materials Database"}, "values": {"mean_charges_e": {"Ca": 1.35, "Pd": -1.25, "Ga": -0.2, "Ge": -0.96}, "mean_basin_volumes_Å3": {"Ca": 13.4, "Pd": 27.4, "Ga": 21.5, "Ge": 24.2}}, "ground_state": {"method": "r²SCAN", "program": "our DFT code", "energy_above_hull_meV_per_atom": 117, "magnetic_order": "none"}, "run_times": {"this_property": ["Our DFT code, r²SCAN single point with Bader charges (9 atoms, 637 k-points): 30 s on 4 vCPUs (AMD EPYC)."]}}